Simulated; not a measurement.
{"material": "amorphous Si₇₅B₂₅ oxynitride with 50% N", "family": "silicate glasses and oxynitrides", "design": {"base": "Si", "second": "B", "second_percent": 25, "third": null, "third_percent": 0, "fourth": null, "fourth_percent": 0, "nitrogen": 50}, "nominal_atomic_percent": {"B": 10.0, "N": 30.0, "O": 30.0, "Si": 30.0}, "method": "One cell of this glass, which learned potentials quenched from the melt and DFT then relaxed. One cell's values scatter about the glass's. Springs kept the hot anions from pairing. So fast a quench leaves more disorder than a real glass has, and the composition may really crystallise or unmix. VASP then calculated the cells in r²SCAN+rVV10 at one k-point, without spin. A cell counts as relaxed if no force is over 0.15 eV/Å. A learned potential proposes how the ions follow a strain or a field, and directions in which it slides are pinned. That can leave one cell's modulus a fifth too high. The moduli are Voigt's averages, an upper bound. Neighbours are counted within 1.32 times the cation's usual distance to its three nearest anions, and their means are over the cations. The mean bond length averages each kind of bond's median. The formation energy is from the elements' crystals and molecules, whose runs had their own cutoff and k-meshes, with no correction. The electrons' responses are plain r²SCAN's. The spectrum is of independent electrons on a finer mesh, with the empty bands raised by HSE06's shift. Tauc's line is fitted where α is 30,000 to 200,000 per cm, and no gap is given where it ends well below the cells' lowest transitions. The index is at 633 nm, from ε∞ in a finite field, with that spectrum's dispersion.", "check_against_measurements": {"summary": "Against measurements on dense films and bulk glasses of oxides and oxynitrides, this method's mean error, and its root-mean-square error in a change, were: density 1% low and 5% (45 cases); Young's modulus 18% low and 21% (29 cases); index 1% high and 3% (34 cases); dielectric constant κ 3% low and 37% (76 cases); Tauc gap 13% low and 23% (31 cases, and 1 with no value). Over amorphous materials of all sorts, they were 1% high and 2% for 50 bond lengths, and 1% high and 13% for 53 coordination numbers. No formation energy or thermal conductivity was compared.", "properties": {"density": {"bar": "met", "least_change_taken_as_resolved": "12%"}, "Young's modulus": {"bar": "missed, with an error in a change of 21% (23% among films), against a bar of 11% and 64% for predicting no change", "least_change_taken_as_resolved": "26%"}, "refractive index": {"bar": "missed, with an error in a change of 4.1% among films, against a bar of 3.5% and 19% for predicting no change", "least_change_taken_as_resolved": "7%"}, "dielectric constant κ": {"bar": "missed, with an error in a change of 37% (45% among films), against a bar of 15% and 90% for predicting no change", "least_change_taken_as_resolved": "57%"}, "Tauc gap": {"bar": "missed, with an error in a change of 23%, against a bar of 9% and 39% for predicting no change", "least_change_taken_as_resolved": "26%"}, "mean bond length": {"bar": "missed, with an error in a change of 2.7% among films, against a bar of 2% and 22% for predicting no change", "least_change_taken_as_resolved": "4%"}, "mean coordination number": {"bar": "missed, with an error in a change of 13% (15% among films), against a bar of 10% and 69% for predicting no change", "least_change_taken_as_resolved": "17%"}}}, "caution": "Some of these results are doubtful; see the notes after them.", "atoms_in_the_cell": {"B": 10, "N": 30, "O": 30, "Si": 30}, "density_g_per_cm3": 2.362, "youngs_modulus_gpa": 114.506, "mean_coordination": 3.7, "mean_bond_length_angstrom": 1.637, "formation_energy_ev_per_atom": -1.83, "static_dielectric_constant": 5.025, "refractive_index": 1.684, "tauc_gap_ev": 5.384, "bulk_modulus_gpa": 78.863, "shear_modulus_gpa": 45.511, "electronic_dielectric_constant": 2.779, "hse06_gap_between_levels_at_gamma_ev": 5.003, "failures": [], "structure_from_the_learned_potential": {"cubic_cell_side_angstrom": 10.932, "positions_angstrom": {"B": [[6.934, 5.586, 9.46], [3.794, 8.303, 0.955], [2.285, 10.246, 0.472], [0.664, 4.77, 8.851], [1.262, 10.069, 4.674], [6.296, 3.828, 5.478], [2.772, 0.857, 9.461], [3.602, 5.4, 3.669], [7.094, 8.66, 1.895], [5.484, 10.629, 1.865]], "N": [[5.025, 3.114, 5.142], [5.569, 8.732, 9.482], [0.343, 5.682, 9.679], [2.779, 4.266, 3.996], [3.316, 9.335, 0.066], [9.456, 1.91, 4.898], [6.725, 7.254, 2.253], [9.395, 6.201, 1.527], [5.663, 5.916, 8.894], [4.49, 7.061, 0.499], [2.493, 9.834, 4.441], [5.795, 0.412, 0.692], [6.565, 4.711, 6.606], [4.171, 0.439, 9.407], [7.227, 3.352, 4.491], [5.183, 9.426, 4.84], [0.644, 5.37, 5.633], [10.113, 0.57, 2.571], [1.832, 0.315, 10.428], [4.874, 7.254, 6.489], [3.765, 5.051, 6.573], [3.598, 9.373, 7.705], [10.835, 10.208, 4.846], [9.61, 3.344, 2.515], [8.42, 9.971, 4.411], [3.942, 8.273, 2.426], [10.472, 8.622, 2.71], [9.259, 5.015, 4.279], [6.503, 9.795, 2.481], [0.57, 5.791, 2.789]], "O": [[6.042, 2.483, 10.442], [7.071, 6.389, 10.646], [0.045, 1.678, 7.017], [10.408, 10.204, 0.375], [9.796, 7.522, 5.129], [1.611, 10.15, 1.683], [2.268, 1.692, 8.519], [8.051, 1.828, 1.165], [1.958, 7.811, 9.126], [5.767, 2.585, 2.351], [2.39, 2.641, 6.12], [10.353, 8.245, 9.483], [0.979, 3.822, 8.063], [4.336, 10.844, 2.609], [10.525, 1.878, 0.209], [8.717, 9.393, 7.974], [4.685, 5.568, 2.922], [6.905, 0.367, 9.076], [2.107, 7.512, 6.506], [10.368, 0.123, 9.017], [8.076, 8.559, 0.919], [0.65, 9.394, 7.516], [8.874, 3.261, 7.172], [2.956, 6.535, 4.338], [8.345, 0.738, 6.994], [6.351, 9.789, 7.006], [9.125, 5.817, 6.882], [6.446, 0.815, 4.269], [0.832, 7.543, 0.621], [7.934, 4.858, 8.978]], "Si": [[9.624, 0.374, 4.202], [1.423, 2.416, 7.384], [3.92, 9.572, 3.616], [9.922, 5.016, 2.684], [7.946, 6.916, 1.072], [10.249, 9.505, 8.479], [0.643, 7.281, 9.947], [5.675, 0.9, 9.998], [9.61, 1.914, 1.575], [10.018, 5.933, 5.521], [5.993, 2.316, 3.941], [5.447, 7.224, 10.04], [3.469, 3.688, 5.515], [0.102, 0.491, 10.431], [8.877, 3.354, 4.13], [3.338, 6.626, 6.011], [6.678, 10.133, 4.16], [9.417, 1.861, 6.61], [8.126, 4.659, 7.365], [10.907, 10.096, 1.898], [4.174, 9.615, 9.401], [6.457, 1.947, 1.026], [5.284, 5.709, 7.21], [4.985, 9.007, 6.562], [10.868, 7.147, 1.901], [9.789, 8.878, 4.316], [2.073, 8.603, 7.696], [1.422, 5.369, 4.222], [5.047, 6.979, 2.144], [7.545, 10.512, 7.818]]}}, "structure_relaxed_by_dft": {"cubic_cell_side_angstrom": 10.918, "positions_angstrom": {"B": [[6.92, 5.557, 9.452], [3.783, 8.29, 0.949], [2.285, 10.231, 0.47], [0.651, 4.769, 8.855], [1.263, 10.073, 4.687], [6.296, 3.828, 5.466], [2.767, 0.862, 9.449], [3.604, 5.371, 3.651], [7.098, 8.673, 1.874], [5.472, 10.618, 1.859]], "N": [[5.024, 3.109, 5.132], [5.576, 8.72, 9.464], [0.298, 5.643, 9.718], [2.776, 4.252, 3.998], [3.32, 9.325, 0.061], [9.452, 1.911, 4.889], [6.72, 7.264, 2.235], [9.391, 6.206, 1.532], [5.653, 5.902, 8.884], [4.479, 7.041, 0.497], [2.495, 9.82, 4.469], [5.776, 0.416, 0.684], [6.558, 4.708, 6.594], [4.163, 0.444, 9.376], [7.224, 3.354, 4.477], [5.171, 9.412, 4.832], [0.653, 5.385, 5.638], [10.102, 0.573, 2.563], [1.825, 0.295, 10.395], [4.863, 7.251, 6.488], [3.763, 5.039, 6.551], [3.582, 9.358, 7.698], [10.818, 10.202, 4.846], [9.606, 3.344, 2.507], [8.408, 9.954, 4.412], [3.942, 8.267, 2.424], [10.474, 8.611, 2.72], [9.264, 5.013, 4.279], [6.503, 9.798, 2.474], [0.579, 5.786, 2.786]], "O": [[6.028, 2.495, 10.43], [7.067, 6.363, 10.638], [0.048, 1.68, 7.022], [10.406, 10.178, 0.373], [9.782, 7.52, 5.14], [1.622, 10.143, 1.69], [2.262, 1.742, 8.544], [8.036, 1.827, 1.177], [1.949, 7.758, 9.101], [5.754, 2.584, 2.344], [2.385, 2.624, 6.115], [10.335, 8.212, 9.472], [0.982, 3.855, 8.028], [4.331, 10.838, 2.617], [10.505, 1.873, 0.195], [8.692, 9.363, 7.959], [4.693, 5.56, 2.917], [6.901, 0.374, 9.064], [2.101, 7.508, 6.476], [10.332, 0.11, 9.004], [8.083, 8.564, 0.892], [0.637, 9.365, 7.508], [8.861, 3.258, 7.146], [2.95, 6.521, 4.325], [8.343, 0.726, 6.978], [6.335, 9.794, 6.99], [9.118, 5.816, 6.897], [6.446, 0.817, 4.275], [0.848, 7.535, 0.618], [7.915, 4.818, 8.977]], "Si": [[9.613, 0.377, 4.194], [1.42, 2.431, 7.388], [3.905, 9.563, 3.612], [9.92, 5.013, 2.68], [7.945, 6.919, 1.061], [10.223, 9.474, 8.47], [0.637, 7.242, 9.936], [5.661, 0.907, 9.977], [9.602, 1.913, 1.568], [10.006, 5.934, 5.529], [5.988, 2.315, 3.937], [5.426, 7.212, 10.02], [3.462, 3.666, 5.502], [0.099, 0.483, 10.41], [8.873, 3.355, 4.125], [3.33, 6.615, 5.999], [6.664, 10.119, 4.16], [9.408, 1.856, 6.598], [8.115, 4.653, 7.361], [10.903, 10.083, 1.901], [4.17, 9.596, 9.387], [6.444, 1.942, 1.021], [5.274, 5.703, 7.195], [4.968, 9.007, 6.552], [10.869, 7.144, 1.899], [9.781, 8.869, 4.319], [2.063, 8.579, 7.684], [1.429, 5.372, 4.224], [5.043, 6.972, 2.136], [7.532, 10.498, 7.808]]}}, "notes_on_the_results": {"known_limit": "Over the 6 cells of amorphous Si₇₅B₂₅ oxynitride with 50% N, 5 of the 60 B atoms have only two neighbours. The learned potential's fast quench often leaves such atoms, so boron's coordination here, and the properties that depend on it, needn't be a real glass's."}, "run_times": ["melt and quench on the learned potential PET-MAD-S 1.6 (with VASP's single points, to correct its pressure), 4 runs (100 atoms): 4,606 to 8,856 s each on 4 vCPUs (AMD EPYC, Intel Xeon).", "r²SCAN+rVV10 relaxation in VASP, 6 runs (100 atoms): 259 to 733 s each on 16 vCPUs (AMD EPYC, Intel Xeon).", "r²SCAN response to a field in VASP, 4 runs (100 atoms): 378 to 1,490 s each on 16 vCPUs (AMD EPYC, Intel Xeon).", "r²SCAN+rVV10 force constants in VASP, 4 runs (100 atoms): 385 to 553 s each on 16 vCPUs (AMD EPYC, Intel Xeon).", "r²SCAN+rVV10 elastic constants in VASP, 6 runs (100 atoms): 473 to 1,357 s each on 16 vCPUs (AMD EPYC, Intel Xeon).", "HSE06 levels in VASP, 4 runs (100 atoms): 95 to 136 s each on 16 vCPUs (AMD EPYC).", "r²SCAN optical spectrum in VASP, 4 runs (100 atoms): 308 to 570 s each on 16 vCPUs (AMD EPYC, Intel Xeon).", "melt and quench on the learned potential PET-MAD-S 1.6, 2 runs (100 atoms): 6,981 to 7,283 s each on 4 vCPUs (AMD EPYC)."]}